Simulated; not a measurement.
{"formula": "Ti4AlBi2", "space_group": "I4/mcm", "property": "a calculation that gave no result", "of": {"calculation": "magnetocrystalline anisotropy", "settings": {"functional": "r2SCAN", "self-consistent": false}}, "method": {"name": "magnetocrystalline anisotropy, for the crystal as relaxed in r²SCAN", "program": "dft"}, "notes": ["The remaining notes are on the crystal's structure and ground state.", "r²SCAN can give a metal moments that are too large, or that the real one lacks, and can choose the wrong order."], "structure": {"cell": {"a": 10.641, "c": 5.044}, "sites": [["Ti", "16k", 0.0867, 0.2072, 0], ["Al", "4a", 0, 0, 0.25], ["Bi", "8h", 0.141, 0.641, 0]], "relaxed_in": "r²SCAN", "starting_structure": "a calculated one, made by putting other elements into a structure from the Materials Project or the Crystallography Open Database and relaxing it with the learned potential PET-OMat"}, "ground_state": {"method": "r²SCAN", "program": "dft", "energy_above_hull_meV_per_atom": 0, "magnetic_order": "ferromagnetic"}, "notes_on_the_results": {"notes": ["The anisotropy is not settled, since the spins' response to spin–orbit coupling could not be solved."]}, "run_times": {"this_calculation": ["r²SCAN single point with force-theorem magnetic anisotropy, stopped by an error (14 atoms, 192 k-points, spin-polarised): 49 s on 16 vCPUs (AMD EPYC)."]}}